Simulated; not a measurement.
{"formula": "Gd3Ga5O12", "space_group": "Ia-3d", "property": "effective masses", "method": {"name": "r²SCAN without spin–orbit coupling or phonons, as the bare bands' conductivity masses, averaged over each edge's carriers at 300 K", "program": "The DFT code and BoltzTraP2 26.3.1", "known_error": "We have no test on magnets or on bands as narrow as its holes', whose masses depend strongly on the functional, and whose real carriers often hop as small polarons."}, "notes": ["The distance to the next band is the least at one k-point, among the states within 0.1 eV of the edge.", "Spin–orbit coupling on its heavy atoms can change the masses markedly.", "The moments are held in their order, which a real crystal may have lost at 300 K. Another order, even of nearly the same energy, can halve or double a heavy mass.", "The remaining notes are on the crystal's structure and ground state.", "The gap in r²SCAN is typically 20 to 30% too narrow, by our tests.", "r²SCAN can choose the wrong magnetic order, or give one to a crystal that really has none."], "caution": "Some of these results are doubtful; see the notes after them.", "values": {"electron_mass_mₑ": 0.35, "electron_density_of_states_mass_mₑ": 0.34, "effective_density_of_conduction_states_at_300_K_per_cm3": 5e+18, "conduction_bottom_at": "Γ", "distance_to_the_next_conduction_band_of_its_spin_eV": 0.86, "hole_mass_mₑ": 13, "hole_density_of_states_mass_mₑ": 14, "effective_density_of_valence_states_at_300_K_per_cm3": 1.3e+21, "valence_top_at": "Γ", "distance_to_the_next_valence_band_of_its_spin_eV": 0.0}, "structure": {"cell": {"a": 12.376}, "sites": [["Gd", "24c", 0.125, 0, 0.25], ["Ga", "16a", 0, 0, 0], ["Ga", "24d", 0.375, 0, 0.25], ["O", "96h", 0.0286, 0.0539, 0.6493]], "relaxed_in": "r²SCAN", "starting_structure": "a measured one from the Crystallography Open Database"}, "ground_state": {"method": "r²SCAN", "program": "dft", "energy_above_hull_meV_per_atom": 0, "magnetic_order": "antiferromagnetic", "kind_of_order_is_decided_in_this_method": false}, "notes_on_the_results": {"notes": ["Two bands of one spin meet at the valence top.", "A check of the slopes at some points suggests that the interpolation makes the holes about 9% too heavy.", "The remaining notes are on the crystal's structure and ground state.", "The magnetic order is undecided, since the lowest states are too close to rank with confidence.", "The gap depends on the order: in r²SCAN and on the same k-points, another state, with a net moment of 7.0 μB per formula unit, has a gap that is 0.07 eV narrower."]}, "run_times": {"this_property": ["r²SCAN single point with band energies, 10 runs (80 atoms, 4×4×4 k-mesh, spin-polarised): from 2.9 min (bands at 14 k-points) to 10 min (bands at 108 k-points) on 16 vCPUs (AMD EPYC), summing to 78 min.", "BoltzTraP2, band interpolation and Boltzmann transport (80 atoms, 48 bands, 188 irreducible k-points): 13 s on 4 vCPUs (AMD EPYC).", "Together these used 21 vCPU-hours."]}}